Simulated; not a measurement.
{"formula": "YAu3", "space_group": "Pmmn", "property": "relaxed structure and ground state", "method": {"name": "PBE", "program": "dft", "in_general": "The crystal is relaxed with density functional theory in a plane-wave PAW code, using PBE, a GGA functional, with spin. DFT starts from a learned potential's guess (PET-MAD or PET-OMat) where that lies near the starting structure, and from the starting structure too where the guess goes far. A few collinear magnetic orders are tried wherever a moment survives, and the relaxation keeps the starting symmetry unless such an order lowers it. All this is at 0 K, for perfectly ordered crystals, without zero-point energy, spin–orbit coupling, a Hubbard U or long-range dispersion forces."}, "values": {"volume_Å3_per_atom": 20.22, "density_g_per_cm3": 13.95, "formation_energy_eV_per_atom": -0.73, "band_gap_eV": 0.0, "magnetic_order": "none"}, "structure": {"origin_choice": 2, "cell": {"a": 5.046, "b": 6.223, "c": 5.153}, "sites": [["Y", "2a", 0.25, 0.25, 0.1569], ["Au", "2b", 0.25, 0.75, 0.1693], ["Au", "4e", 0.25, 0.5071, 0.6626]], "relaxed_in": "PBE", "starting_structure": "a calculated one from the Materials Project", "before_relaxation": {"space_group": "Pmmn", "origin_choice": 2, "cell": {"a": 5, "b": 6.228, "c": 5.103}, "sites": [["Y", "2a", 0.25, 0.25, 0.1555], ["Au", "2b", 0.25, 0.75, 0.1691], ["Au", "4e", 0.25, 0.5077, 0.6614]]}}, "notes_on_the_results": {"notes": ["Relaxed YAu₃: space group Pmmn, 8 atoms in the primitive cell, 20.22 Å³ per atom, 13.95 g/cm³", "Neighbours: Y has 12 Au at 3.01 to 3.11 Å [anticuboctahedron]. Au1 has 8 Au (2 at 2.96, 2 at 3.02 and 4 at 3.11 Å) and 4 Y (2 at 3.03 and 2 at 3.11 Å) [anticuboctahedron]. Au2 has 8 Au at 2.96 to 3.20 Å and 4 Y (1 at 3.01, 1 at 3.06 and 2 at 3.08 Å) [anticuboctahedron].", "Formation energy: −0.730 eV per atom, from hcp Y (space group P6_3/mmc) and fcc Au (space group Fm-3m).", "Magnetism: no moments. No lower state came from starting with parallel spins.", "Band gap (PBE): none, so it is a metal. The density of states at the Fermi level, averaged over about 0.1 eV, is 0.35 per eV per atom."]}, "run_times": {"this_calculation": ["PBE single point, 5 runs (8 atoms): from 4 s (200 k-points, light settings) to 22 s (200 k-points, spin-polarised, light settings) on 4 vCPUs (AMD EPYC), summing to 62 s.", "PBE relaxation (8 atoms, 240 k-points, 5 steps): 34 s on 4 vCPUs (AMD EPYC).", "PBE relaxation (8 atoms, 560 k-points, 5 steps): 12 s on 16 vCPUs (AMD EPYC).", "PBE single point with band energies (8 atoms, 256 k-points, bands at 255 k-points): 40 s on 4 vCPUs (AMD EPYC).", "Together these used 12 vCPU-minutes."]}}